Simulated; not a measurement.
{"formula": "Ti5AlSb2", "space_group": "I4/mcm", "property": "shifts of the vibrations at Γ with pressure", "method": {"name": "harmonic modes at Γ, from force constants by perturbation theory in r²SCAN, in cells with 2% less and more volume, with the shape and atoms relaxed", "program": "The DFT code, with our own scripts for the modes and their slopes", "known_error": "In our only test on a metal, Sb, the slope was nearly twice the measured one, while in 14 insulators without moments, half of 62 measured slopes, all under 10 cm⁻¹ per GPa, were met within 0.4."}, "notes": ["A Grüneisen parameter is −d ln ν/d ln V, and a slope is that times the frequency over the bulk modulus, both at zero pressure and 0 K.", "In our tests, two codes' Grüneisen parameters differed by up to 0.15 for lines above 170 cm⁻¹, and mostly by up to 0.4 for those from 90 to 150, and none under 90 was compared. For a line near 90 cm⁻¹ that pressure softens fast, they were −5.9 and −4.4.", "In our tests on 20 non-magnetic metals in r²SCAN, 1.5 times the k-points along each axis changed the highest line's Grüneisen parameter by 3% or less in 18, and by 10 and 14% in the other two.", "The k-points can move a metal's low modes far: in our tests a denser mesh raised one by half in one metal, and made a large imaginary one real in another.", "The values leave out spin–orbit coupling."], "caution": "Some of these results are doubtful; see the notes after them.", "values": {"highest_mode_slope_cm-1_per_GPa": 6.1, "highest_mode_gruneisen_parameter": 1.71, "least_gruneisen_parameter_of_modes_from_50_cm-1": 1.0, "modes": [{"frequency_cm-1": 87, "symmetry": "Eg", "allowed_in": "Raman", "gruneisen_parameter": 1.0, "slope_cm-1_per_GPa": 0.7, "kinetic_energy_and_motion": "Sb 75%, Ti 24%"}, {"frequency_cm-1": 88, "symmetry": "B1g", "allowed_in": "Raman", "gruneisen_parameter": 1.0, "slope_cm-1_per_GPa": 0.7, "kinetic_energy_and_motion": "Sb 75%, Ti 25%"}, {"frequency_cm-1": 104, "symmetry": "B1u", "allowed_in": "neither Raman nor infrared", "gruneisen_parameter": 1.4, "slope_cm-1_per_GPa": 1.1, "kinetic_energy_and_motion": "Sb 89%"}, {"frequency_cm-1": 109, "symmetry": "Eu", "allowed_in": "infrared", "gruneisen_parameter": 1.7, "slope_cm-1_per_GPa": 1.5, "kinetic_energy_and_motion": "Ti 56%, Sb 34%"}, {"frequency_cm-1": 140, "symmetry": "A2u", "allowed_in": "infrared", "gruneisen_parameter": 2.4, "slope_cm-1_per_GPa": 2.7, "kinetic_energy_and_motion": "Ti 47%, Sb 42%; stretches Ti–Sb"}, {"frequency_cm-1": 147, "symmetry": "A1g", "allowed_in": "Raman", "gruneisen_parameter": 1.2, "slope_cm-1_per_GPa": 1.4, "kinetic_energy_and_motion": "Sb 74%, Ti 26%"}, {"frequency_cm-1": 147, "symmetry": "Eu", "allowed_in": "infrared", "gruneisen_parameter": 1.4, "slope_cm-1_per_GPa": 1.7, "kinetic_energy_and_motion": "Sb 61%, Ti 34%"}, {"frequency_cm-1": 150, "symmetry": "A2g", "allowed_in": "neither Raman nor infrared", "gruneisen_parameter": 1.5, "slope_cm-1_per_GPa": 1.8, "kinetic_energy_and_motion": "Sb 92%"}, {"frequency_cm-1": 155, "symmetry": "B2u", "allowed_in": "neither Raman nor infrared", "gruneisen_parameter": 1.9, "slope_cm-1_per_GPa": 2.4, "kinetic_energy_and_motion": "Ti 100%"}, {"frequency_cm-1": 167, "symmetry": "B2g", "allowed_in": "Raman", "gruneisen_parameter": 1.2, "slope_cm-1_per_GPa": 1.6, "kinetic_energy_and_motion": "Sb 88%"}, {"frequency_cm-1": 169, "symmetry": "Eg", "allowed_in": "Raman", "gruneisen_parameter": 1.6, "slope_cm-1_per_GPa": 2.2, "kinetic_energy_and_motion": "Ti 96%; stretches Ti–Sb"}, {"frequency_cm-1": 185, "symmetry": "A2g", "allowed_in": "neither Raman nor infrared", "gruneisen_parameter": 1.37, "slope_cm-1_per_GPa": 2.0, "kinetic_energy_and_motion": "Ti 93%"}, {"frequency_cm-1": 186, "symmetry": "A1u", "allowed_in": "neither Raman nor infrared", "gruneisen_parameter": 2.68, "slope_cm-1_per_GPa": 4.0, "kinetic_energy_and_motion": "Ti 100%"}, {"frequency_cm-1": 187, "symmetry": "Eg", "allowed_in": "Raman", "gruneisen_parameter": 2.27, "slope_cm-1_per_GPa": 3.4, "kinetic_energy_and_motion": "Ti 75%; stretches Ti–Sb"}, {"frequency_cm-1": 202, "symmetry": "A1g", "allowed_in": "Raman", "gruneisen_parameter": 2.04, "slope_cm-1_per_GPa": 3.3, "kinetic_energy_and_motion": "Ti 98%"}, {"frequency_cm-1": 203, "symmetry": "B1u", "allowed_in": "neither Raman nor infrared", "gruneisen_parameter": 2.51, "slope_cm-1_per_GPa": 4.1, "kinetic_energy_and_motion": "Ti 89%; stretches Ti–Sb"}, {"frequency_cm-1": 204, "symmetry": "B2g", "allowed_in": "Raman", "gruneisen_parameter": 1.75, "slope_cm-1_per_GPa": 2.9, "kinetic_energy_and_motion": "Ti 100%"}, {"frequency_cm-1": 205, "symmetry": "A2u", "allowed_in": "infrared", "gruneisen_parameter": 1.07, "slope_cm-1_per_GPa": 1.8, "kinetic_energy_and_motion": "Ti 89%"}, {"frequency_cm-1": 209, "symmetry": "B1g", "allowed_in": "Raman", "gruneisen_parameter": 1.47, "slope_cm-1_per_GPa": 2.5, "kinetic_energy_and_motion": "Ti 98%"}, {"frequency_cm-1": 217, "symmetry": "Eu", "allowed_in": "infrared", "gruneisen_parameter": 1.58, "slope_cm-1_per_GPa": 2.8, "kinetic_energy_and_motion": "Ti 100%"}, {"frequency_cm-1": 247, "symmetry": "Eu", "allowed_in": "infrared", "gruneisen_parameter": 1.78, "slope_cm-1_per_GPa": 3.5, "kinetic_energy_and_motion": "Ti 96%; stretches Ti–Sb"}, {"frequency_cm-1": 251, "symmetry": "A2g", "allowed_in": "neither Raman nor infrared", "gruneisen_parameter": 1.44, "slope_cm-1_per_GPa": 2.9, "kinetic_energy_and_motion": "Ti 95%; stretches Ti–Sb"}, {"frequency_cm-1": 255, "symmetry": "Eu", "allowed_in": "infrared", "gruneisen_parameter": 1.61, "slope_cm-1_per_GPa": 3.3, "kinetic_energy_and_motion": "Ti 76%, Sb 24%; stretches Ti–Sb"}, {"frequency_cm-1": 257, "symmetry": "Eg", "allowed_in": "Raman", "gruneisen_parameter": 1.57, "slope_cm-1_per_GPa": 3.2, "kinetic_energy_and_motion": "Ti 93%; stretches Ti–Sb"}, {"frequency_cm-1": 270, "symmetry": "B2g", "allowed_in": "Raman", "gruneisen_parameter": 1.63, "slope_cm-1_per_GPa": 3.5, "kinetic_energy_and_motion": "Ti 94%; stretches Ti–Sb"}, {"frequency_cm-1": 273, "symmetry": "A2u", "allowed_in": "infrared", "gruneisen_parameter": 1.02, "slope_cm-1_per_GPa": 2.2, "kinetic_energy_and_motion": "Al 82%, Ti 18%"}, {"frequency_cm-1": 277, "symmetry": "Eu", "allowed_in": "infrared", "gruneisen_parameter": 1.64, "slope_cm-1_per_GPa": 3.7, "kinetic_energy_and_motion": "Ti 69%, Sb 30%; stretches Ti–Sb"}, {"frequency_cm-1": 280, "symmetry": "A1g", "allowed_in": "Raman", "gruneisen_parameter": 1.77, "slope_cm-1_per_GPa": 4.0, "kinetic_energy_and_motion": "Ti 77%, Sb 23%; stretches Ti–Sb"}, {"frequency_cm-1": 289, "symmetry": "B1g", "allowed_in": "Raman", "gruneisen_parameter": 1.61, "slope_cm-1_per_GPa": 3.8, "kinetic_energy_and_motion": "Ti 77%, Sb 23%; stretches Ti–Sb"}, {"frequency_cm-1": 318, "symmetry": "Eg", "allowed_in": "Raman", "gruneisen_parameter": 1.17, "slope_cm-1_per_GPa": 3.0, "kinetic_energy_and_motion": "Al 89%"}, {"frequency_cm-1": 334, "symmetry": "Eu", "allowed_in": "infrared", "gruneisen_parameter": 1.42, "slope_cm-1_per_GPa": 3.8, "kinetic_energy_and_motion": "Al 78%, Ti 22%"}, {"frequency_cm-1": 336, "symmetry": "B2g", "allowed_in": "Raman", "gruneisen_parameter": 1.43, "slope_cm-1_per_GPa": 3.9, "kinetic_energy_and_motion": "Ti 95%"}, {"frequency_cm-1": 442, "symmetry": "A2g", "allowed_in": "neither Raman nor infrared", "gruneisen_parameter": 1.71, "slope_cm-1_per_GPa": 6.1, "kinetic_energy_and_motion": "Al 96%"}], "bulk_modulus_GPa": 124, "percent_change_of_axes_for_1_percent_of_volume": {"a": 0.3, "c": 0.4}}, "structure": {"cell": {"a": 10.457, "c": 5.208}, "sites": [["Ti", "4b", 0, 0.5, 0.25], ["Ti", "16k", 0.0758, 0.2182, 0], ["Al", "4a", 0, 0, 0.25], ["Sb", "8h", 0.1633, 0.6633, 0]], "relaxed_in": "r²SCAN", "starting_structure": "a calculated one from the Materials Cloud three-dimensional crystals database, as copied in the data set Massive Atomic Diversity"}, "ground_state": {"method": "r²SCAN", "program": "dft", "energy_above_hull_meV_per_atom": 0, "magnetic_order": "none"}, "notes_on_the_results": {"notes": ["If it's really a metal, free electrons largely hide the infrared lines.", "A separate calculation of its harmonic spectrum, by frozen waves, found no imaginary mode at its own wavevectors."]}, "run_times": {"this_property": ["r²SCAN relaxation in a fixed cell, 5 runs (16 atoms, 320 k-points): from 13 s (1 step) to 18 s (2 steps) on 16 vCPUs (AMD EPYC), summing to 79 s.", "r²SCAN DFPT Γ-point phonons with their ground state, 3 runs (16 atoms, 320 k-points): 29 to 30 min each on 16 vCPUs (AMD EPYC), summing to 88 min.", "Together these used 24 vCPU-hours."]}}